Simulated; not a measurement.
{"formula": "NaCoVSe3", "space_group": "P2_1/m", "property": "electric field gradients and quadrupole couplings", "method": {"name": "r²SCAN", "program": "dft", "known_error": "In our tests on 74 crystals, none a known magnet or with a U, 83 quadrupole couplings lay typically 10% from the measured ones, but small ones can be far off, and in four salts with nearly degenerate d orbitals Fe's Mössbauer splittings were mostly 1.6 to 3 times too large."}, "notes": ["The gradients are for atoms at rest. Vzz is the tensor's principal value of largest size. A coupling is the size of eQVzz/h, for the isotope's tabulated quadrupole moment Q (Stone, IAEA, INDC(NDS)-0833, 2021). A site's number counts its element's sites in the structure's order.", "The gradients are those of the magnetic state, whose order, uneven filling of the orbitals or slight distortion can give a site a gradient or an asymmetry that the structure's symmetry forbids. Where it makes a site's atoms differ, the largest is given. An NQR line leaves out the hyperfine field of that order, which would split it.", "The remaining notes are on the crystal's structure and ground state.", "Without a U, r²SCAN can turn an insulating sulfide or selenide with moments into a metal, as r²SCAN did GaV₄S₈ in our tests, though most such metals had no gap in HSE06 either.", "r²SCAN can give a metal moments that are too large, or that the real one lacks, and can choose the wrong order."], "caution": "Some of these results are doubtful; see the notes after them.", "values": {"sites": {"Na": {"Vzz_1e21_V_per_m2": 0.54, "asymmetry": 0.38, "Vzz_axis": "at 86° to its shortest bond (to Se)", "isotope": "23Na", "quadrupole_coupling_size_MHz": 1.35, "highest_NQR_line_MHz": 0.693}, "Co": {"Vzz_1e21_V_per_m2": -3.53, "asymmetry": 0.86, "isotope": "59Co", "quadrupole_coupling_size_MHz": 35.8, "highest_NQR_line_MHz": 7.07}, "V": {"Vzz_1e21_V_per_m2": -5.43, "asymmetry": 0.5, "isotope": "51V", "quadrupole_coupling_size_MHz": 6.82, "highest_NQR_line_MHz": 1.42}, "Se1": {"Vzz_1e21_V_per_m2": -3.16, "asymmetry": 0.17}, "Se2": {"Vzz_1e21_V_per_m2": -7.69, "asymmetry": 0.07}, "Se3": {"Vzz_1e21_V_per_m2": -6.66, "asymmetry": 0.35}}}, "structure": {"cell": {"a": 7.782, "b": 3.595, "c": 9.317, "beta": 110.21}, "sites": [["Na", "2e", 0.2558, 0.25, 0.2287], ["Co", "2e", 0.4233, 0.25, 0.8985], ["V", "2e", 0.8107, 0.25, 0.3335], ["Se", "2e", 0.4084, 0.25, 0.6434], ["Se", "2e", 0.7506, 0.25, 0.0462], ["Se", "2e", 0.9422, 0.25, 0.6316]], "relaxed_in": "r²SCAN", "starting_structure": "a calculated one from the Open Quantum Materials Database"}, "ground_state": {"method": "r²SCAN", "program": "dft", "energy_above_hull_meV_per_atom": 24, "magnetic_order": "ferrimagnetic"}, "notes_on_the_results": {"notes": ["At Co, V, Se1, Se2 and Se3, a coarser mesh of k-points may change the gradient by up to a quarter, or by 0.04 × 10²¹ V/m² where it is small.", "Where the asymmetry is near 1, Vzz's sign and axis say little."]}, "run_times": {"this_property": ["r²SCAN single point with electric field gradients (12 atoms, 756 k-points, spin-polarised): 8.6 min on 32 vCPUs (Intel Xeon).", "r²SCAN single point with electric field gradients (12 atoms, 360 k-points, spin-polarised): 9.3 min on 16 vCPUs (Intel Xeon).", "Together these used 7.0 vCPU-hours."]}}